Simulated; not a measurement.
{"formula": "Ge(TeO3)2", "space_group": "P2_1/c", "property": "pair of antisites", "of": {"defect": "Ge and Te on each other's sites", "charge": 0}, "method": {"name": "r²SCAN supercell, relaxed in a fixed cell", "program": "dft", "known_error": "It wasn't checked against measurement; in our tests larger cells changed it by up to 0.52 eV, and may change it by more where the two atoms aren't neighbours or leave their sites."}, "notes": ["Two nearby atoms of unlike elements, from among Ge and Te, were exchanged in a supercell of 72 atoms that repeats every 10.5 Å, and all atoms were relaxed in the fixed cell.", "Only the neutral defect was calculated, though in a crystal with a gap a charged one may cost less.", "The values leave out spin–orbit coupling.", "The remaining notes are on the crystal's structure and ground state.", "The gap in r²SCAN is typically 20 to 30% too narrow, by our tests."], "values": {"energy_to_exchange_two_nearby_atoms_eV": 3.67}, "structure": {"cell": {"a": 5.249, "b": 7.129, "c": 8.955, "beta": 124.51}, "sites": [["Ge", "2a", 0, 0, 0], ["Te", "4e", 0.3, 0.1565, 0.7804], ["O", "4e", 0.1867, 0.0877, 0.2383], ["O", "4e", 0.2742, 0.7076, 0.588], ["O", "4e", 0.2882, 0.1477, 0.9887]], "relaxed_in": "r²SCAN", "starting_structure": "a measured one from the Crystallography Open Database"}, "ground_state": {"method": "r²SCAN", "program": "dft", "energy_above_hull_meV_per_atom": 0, "magnetic_order": "none"}, "notes_on_the_results": {"notes": ["The cheapest pair is Ge–Te (3.23 Å), whose exchange takes 3.67 eV.", "The mean distance to the atoms that were nearest to each site goes from 1.89 to 1.93 Å with Te on Ge's site (6 O) and from 1.89 to 1.96 Å with Ge on Te's site (3 O, which end at 1.87 to 2.04 Å).", "The crystal's gap in r²SCAN is 4.48 eV, and the swap leaves 2.0 electrons in it, about 0.3 eV above the valence band, and 2.0 electrons in it, about 2.0 eV above the valence band, and 2.0 empty states in it, about 3.8 eV above the valence band.", "A learned potential (PET-OMat) gave DFT its first guesses, and found no other low minimum by pushing the atoms around this pair, leaving aside any in which it goes back. Also relaxed: Ge–Te (3.21 Å), 0.03 eV higher; Ge–Te (3.33 Å), 0.12 eV higher."]}, "run_times": {"this_property": ["The learned potential PET-OMat, relaxations of a supercell with an antisite pair (72 atoms, 3 defect positions): 2.5 min on 16 vCPUs (AMD EPYC).", "r²SCAN relaxation in a fixed cell, 4 runs (72 atoms, 9 k-points): from 42 s (5 steps) to 52 s (10 steps) on 16 vCPUs (AMD EPYC), summing to 3.1 min.", "r²SCAN single point, 9 runs (72 atoms): from 31 s (18 k-points) to 46 s (9 k-points, spin-polarised) on 16 vCPUs (AMD EPYC), summing to 5.8 min.", "r²SCAN single point, 2 runs (18 atoms): 13 s (36 k-points) and 18 s (72 k-points) on 4 vCPUs (Intel Xeon).", "Together these used 3.1 vCPU-hours.", "Its runs, timed or not, include those on the perfect crystal."]}}